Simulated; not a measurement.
{"material": "amorphous B₀.₉Y₀.₁O₀.₉₁N₀.₃₉ on GaN", "family": "amorphous insulators on GaN and silicon carbide", "design": {"channel": "GaN", "host": "B", "guest": "Y", "share": 0.1, "nitrogen": 0.3}, "what": "one periodic stack of amorphous B₀.₉Y₀.₁O₀.₉₁N₀.₃₉ and GaN(0001), with two interfaces", "formula": "Ga120Y6B54H18N146O60", "method": "Quenched from the melt with the learned potential PET-MAD, and partly relaxed in r²SCAN with the channel's inner planes held. The barriers use this stack's line-up, HSE06 edges for the channel, and dielectric-dependent PBE0 edges for the vibrating glass. The channel is two mirrored halves, whose backs are capped with hydrogen and face each other across a gap.", "check_against_measurements": {"summary": "Barriers for holes were compared with 18 photoemission values from three groups, mostly of simple oxides on GaN. A change of insulator within one group's values was 0.63 eV off, against 1.03 eV for predicting no change, but among the metal oxides alone it was hardly better than predicting no change. Barriers for electrons failed the same check (1.6 eV off, no better than no change), and oxynitrides, the interface's own dipole and the other properties are unchecked.", "properties": {"barrier for holes": {"bar": "missed, with an error in a change of 0.63 eV, where 0.5 was allowed and predicting no change gives 1.03", "least_change_taken_as_resolved": "0.65 eV"}}, "failed": {"barrier for electrons": "an error in a change of 1.63 eV, against a bar of 0.50 and 1.60 for predicting no change"}}, "known_limit": "Against 12 measured cases on GaN and SiC, ten of this method's conduction edges were within about 0.8 eV, as often high as low. MgO's was about 3 eV too low, and that of an oxide of Al and Ti 1.5 eV too high. So a change in the barrier for electrons between insulators was no better than predicting none.", "caveats": ["By our own rule, a cell is partly crystallised if its cations' strongest Bragg peak is over half a perfect crystal's. Glassy ones have 0.15 to 0.4 of it, and some lie between.", "The hybrid's gaps of these glasses can miss those of real films by about 2 eV either way. Silica's is 9.9 eV against a measured 8.9 (Afanas'ev and Stesmans, 2000), and MgO's barriers on GaN are 2.3 eV for holes and 0.1 for electrons, against a measured 1.2 and 2.8 (Supardan and colleagues, 2019)."], "quench_ps": 13.8, "partly_crystallised": false, "strongest_bragg_peak_of_the_cations": 0.126, "barriers_ev": {"electrons": 3.562, "holes": 0.347}, "r2scan_gap_at_one_k_point_ev": 0.493, "largest_force_left_ev_angstrom": 0.199, "structure_from_learned_potential": {"lattice_angstrom": [[9.567, 5.524, 0.0], [-9.567, 5.524, 0.0], [0.0, 0.0, 46.821]], "sites_fractional": [["Ga", 0.0049, 0.4939, 0.5973], ["Ga", 0.1631, 0.8301, 0.5942], ["Ga", 0.0042, 0.9943, 0.598], ["Ga", 0.1825, 0.3312, 0.6017], ["Ga", 0.3286, 0.6682, 0.6004], ["Ga", 0.3313, 0.1597, 0.5994], ["Ga", 0.4986, 0.5126, 0.5992], ["Ga", 0.6676, 0.8317, 0.5967], ["Ga", 0.494, 0.9931, 0.6007], ["Ga", 0.6649, 0.3306, 0.593], ["Ga", 0.8342, 0.661, 0.6], ["Ga", 0.8369, 0.1579, 0.6044], ["N", 0.1635, 0.664, 0.5833], ["N", 0.3337, 0.9975, 0.5837], ["N", 0.1678, 0.1613, 0.585], ["N", 0.33, 0.505, 0.5846], ["N", 0.4995, 0.8316, 0.5859], ["N", 0.5, 0.3379, 0.5868], ["N", 0.6725, 0.6676, 0.5851], ["N", 0.8365, 0.9975, 0.5864], ["N", 0.6676, 0.1617, 0.5885], ["N", 0.8353, 0.4943, 0.5855], ["N", 0.9946, 0.8253, 0.584], ["N", 0.0023, 0.3206, 0.5877], ["Ga", 0.167, 0.666, 0.5426], ["Ga", 0.334, 0.0006, 0.5429], ["Ga", 0.167, 0.1668, 0.5438], ["Ga", 0.3317, 0.5006, 0.5438], ["Ga", 0.4985, 0.8323, 0.5439], ["Ga", 0.4981, 0.3341, 0.5437], ["Ga", 0.6676, 0.6665, 0.5435], ["Ga", 0.8344, 0.0006, 0.5441], ["Ga", 0.6672, 0.1639, 0.5442], ["Ga", 0.8353, 0.5011, 0.5431], ["Ga", 0.9987, 0.8323, 0.5429], ["Ga", 0.0006, 0.3298, 0.5452], ["N", 0.0, 0.5, 0.5301], ["N", 0.1667, 0.8333, 0.5301], ["N", 0.0, 0.0, 0.5301], ["N", 0.1667, 0.3333, 0.5301], ["N", 0.3333, 0.6667, 0.5301], ["N", 0.3333, 0.1667, 0.5301], ["N", 0.5, 0.5, 0.5301], ["N", 0.6667, 0.8333, 0.5301], ["N", 0.5, 0.0, 0.5301], ["N", 0.6667, 0.3333, 0.5301], ["N", 0.8333, 0.6667, 0.5301], ["N", 0.8333, 0.1667, 0.5301], ["Ga", 0.0, 0.5, 0.4883], ["Ga", 0.1667, 0.8333, 0.4883], ["Ga", 0.0, 0.0, 0.4883], ["Ga", 0.1667, 0.3333, 0.4883], ["Ga", 0.3333, 0.6667, 0.4883], ["Ga", 0.3333, 0.1667, 0.4883], ["Ga", 0.5, 0.5, 0.4883], ["Ga", 0.6667, 0.8333, 0.4883], ["Ga", 0.5, 0.0, 0.4883], ["Ga", 0.6667, 0.3333, 0.4883], ["Ga", 0.8333, 0.6667, 0.4883], ["Ga", 0.8333, 0.1667, 0.4883], ["N", 0.1667, 0.6667, 0.4746], ["N", 0.3333, 1.0, 0.4746], ["N", 0.1667, 0.1667, 0.4746], ["N", 0.3333, 0.5, 0.4746], ["N", 0.5, 0.8333, 0.4746], ["N", 0.5, 0.3333, 0.4746], ["N", 0.6667, 0.6667, 0.4746], ["N", 0.8333, 1.0, 0.4746], ["N", 0.6667, 0.1667, 0.4746], ["N", 0.8333, 0.5, 0.4746], ["N", 0.0, 0.8333, 0.4746], ["N", 1.0, 0.3333, 0.4746], ["Ga", 0.1667, 0.6667, 0.4328], ["Ga", 0.3333, 1.0, 0.4328], ["Ga", 0.1667, 0.1667, 0.4328], ["Ga", 0.3333, 0.5, 0.4328], ["Ga", 0.5, 0.8333, 0.4328], ["Ga", 0.5, 0.3333, 0.4328], ["Ga", 0.6667, 0.6667, 0.4328], ["Ga", 0.8333, 1.0, 0.4328], ["Ga", 0.6667, 0.1667, 0.4328], ["Ga", 0.8333, 0.5, 0.4328], ["Ga", 0.0, 0.8333, 0.4328], ["Ga", 1.0, 0.3333, 0.4328], ["N", 0.0, 0.5, 0.4192], ["N", 0.1667, 0.8333, 0.4192], ["N", 0.0, 0.0, 0.4192], ["N", 0.1667, 0.3333, 0.4192], ["N", 0.3333, 0.6667, 0.4192], ["N", 0.3333, 0.1667, 0.4192], ["N", 0.5, 0.5, 0.4192], ["N", 0.6667, 0.8333, 0.4192], ["N", 0.5, 0.0, 0.4192], ["N", 0.6667, 0.3333, 0.4192], ["N", 0.8333, 0.6667, 0.4192], ["N", 0.8333, 0.1667, 0.4192], ["Ga", 0.0, 0.5, 0.3774], ["Ga", 0.1667, 0.8333, 0.3774], ["Ga", 0.0, 0.0, 0.3774], ["Ga", 0.1667, 0.3333, 0.3774], ["Ga", 0.3333, 0.6667, 0.3774], ["Ga", 0.3333, 0.1667, 0.3774], ["Ga", 0.5, 0.5, 0.3774], ["Ga", 0.6667, 0.8333, 0.3774], ["Ga", 0.5, 0.0, 0.3774], ["Ga", 0.6667, 0.3333, 0.3774], ["Ga", 0.8333, 0.6667, 0.3774], ["Ga", 0.8333, 0.1667, 0.3774], ["N", 0.1667, 0.6667, 0.3637], ["N", 0.3333, 1.0, 0.3637], ["N", 0.1667, 0.1667, 0.3637], ["N", 0.3333, 0.5, 0.3637], ["N", 0.5, 0.8333, 0.3637], ["N", 0.5, 0.3333, 0.3637], ["N", 0.6667, 0.6667, 0.3637], ["N", 0.8333, 1.0, 0.3637], ["N", 0.6667, 0.1667, 0.3637], ["N", 0.8333, 0.5, 0.3637], ["N", 0.0, 0.8333, 0.3637], ["N", 1.0, 0.3333, 0.3637], ["H", 0.3333, 1.0, 0.3419], ["H", 0.1667, 0.1667, 0.3419], ["H", 0.3333, 0.5, 0.3419], ["H", 0.5, 0.8333, 0.3419], ["H", 0.6667, 0.6667, 0.3419], ["H", 0.6667, 0.1667, 0.3419], ["H", 0.8333, 0.5, 0.3419], ["H", 0.0, 0.8333, 0.3419], ["H", 1.0, 0.3333, 0.3419], ["Ga", 0.9998, 0.4991, 0.0007], ["Ga", 0.1687, 0.8374, 0.9983], ["Ga", 0.9999, 0.008, 0.0008], ["Ga", 0.1698, 0.3363, 0.0014], ["Ga", 0.325, 0.6621, 0.0004], ["Ga", 0.3224, 0.1632, 0.9989], ["Ga", 0.4966, 0.5005, 0.9993], ["Ga", 0.6646, 0.833, 0.0071], ["Ga", 0.503, 0.0063, 0.0006], ["Ga", 0.6654, 0.3317, 0.0073], ["Ga", 0.8408, 0.6684, 0.0006], ["Ga", 0.8337, 0.1644, 0.0002], ["N", 0.1613, 0.6705, 0.014], ["N", 0.3337, 0.0021, 0.0129], ["N", 0.1655, 0.1696, 0.0156], ["N", 0.3363, 0.5028, 0.0153], ["N", 0.4961, 0.8327, 0.0131], ["N", 0.4956, 0.3307, 0.0119], ["N", 0.6698, 0.6662, 0.0123], ["N", 0.8309, 0.998, 0.0156], ["N", 0.6716, 0.1691, 0.0157], ["N", 0.831, 0.5, 0.0151], ["N", 0.0031, 0.8396, 0.0126], ["N", 0.9991, 0.3325, 0.0136], ["Ga", 0.166, 0.6677, 0.0555], ["Ga", 0.3326, 0.0001, 0.055], ["Ga", 0.1669, 0.1675, 0.0562], ["Ga", 0.3332, 0.5002, 0.056], ["Ga", 0.4975, 0.8328, 0.0561], ["Ga", 0.4971, 0.3325, 0.0557], ["Ga", 0.667, 0.6649, 0.0559], ["Ga", 0.835, 0.0013, 0.0569], ["Ga", 0.6677, 0.1657, 0.057], ["Ga", 0.8347, 0.5011, 0.0568], ["Ga", 0.0018, 0.835, 0.055], ["Ga", 0.0003, 0.3333, 0.0554], ["N", 0.0, 0.5, 0.0691], ["N", 0.1667, 0.8333, 0.0691], ["N", 0.0, 0.0, 0.0691], ["N", 0.1667, 0.3333, 0.0691], ["N", 0.3333, 0.6667, 0.0691], ["N", 0.3333, 0.1667, 0.0691], ["N", 0.5, 0.5, 0.0691], ["N", 0.6667, 0.8333, 0.0691], ["N", 0.5, 0.0, 0.0691], ["N", 0.6667, 0.3333, 0.0691], ["N", 0.8333, 0.6667, 0.0691], ["N", 0.8333, 0.1667, 0.0691], ["Ga", 0.0, 0.5, 0.1109], ["Ga", 0.1667, 0.8333, 0.1109], ["Ga", 0.0, 0.0, 0.1109], ["Ga", 0.1667, 0.3333, 0.1109], ["Ga", 0.3333, 0.6667, 0.1109], ["Ga", 0.3333, 0.1667, 0.1109], ["Ga", 0.5, 0.5, 0.1109], ["Ga", 0.6667, 0.8333, 0.1109], ["Ga", 0.5, 0.0, 0.1109], ["Ga", 0.6667, 0.3333, 0.1109], ["Ga", 0.8333, 0.6667, 0.1109], ["Ga", 0.8333, 0.1667, 0.1109], ["N", 0.1667, 0.6667, 0.1246], ["N", 0.3333, 1.0, 0.1246], ["N", 0.1667, 0.1667, 0.1246], ["N", 0.3333, 0.5, 0.1246], ["N", 0.5, 0.8333, 0.1246], ["N", 0.5, 0.3333, 0.1246], ["N", 0.6667, 0.6667, 0.1246], ["N", 0.8333, 1.0, 0.1246], ["N", 0.6667, 0.1667, 0.1246], ["N", 0.8333, 0.5, 0.1246], ["N", 0.0, 0.8333, 0.1246], ["N", 1.0, 0.3333, 0.1246], ["Ga", 0.1667, 0.6667, 0.1664], ["Ga", 0.3333, 1.0, 0.1664], ["Ga", 0.1667, 0.1667, 0.1664], ["Ga", 0.3333, 0.5, 0.1664], ["Ga", 0.5, 0.8333, 0.1664], ["Ga", 0.5, 0.3333, 0.1664], ["Ga", 0.6667, 0.6667, 0.1664], ["Ga", 0.8333, 1.0, 0.1664], ["Ga", 0.6667, 0.1667, 0.1664], ["Ga", 0.8333, 0.5, 0.1664], ["Ga", 0.0, 0.8333, 0.1664], ["Ga", 1.0, 0.3333, 0.1664], ["N", 0.0, 0.5, 0.1801], ["N", 0.1667, 0.8333, 0.1801], ["N", 0.0, 0.0, 0.1801], ["N", 0.1667, 0.3333, 0.1801], ["N", 0.3333, 0.6667, 0.1801], ["N", 0.3333, 0.1667, 0.1801], ["N", 0.5, 0.5, 0.1801], ["N", 0.6667, 0.8333, 0.1801], ["N", 0.5, 0.0, 0.1801], ["N", 0.6667, 0.3333, 0.1801], ["N", 0.8333, 0.6667, 0.1801], ["N", 0.8333, 0.1667, 0.1801], ["Ga", 0.0, 0.5, 0.2219], ["Ga", 0.1667, 0.8333, 0.2219], ["Ga", 0.0, 0.0, 0.2219], ["Ga", 0.1667, 0.3333, 0.2219], ["Ga", 0.3333, 0.6667, 0.2219], ["Ga", 0.3333, 0.1667, 0.2219], ["Ga", 0.5, 0.5, 0.2219], ["Ga", 0.6667, 0.8333, 0.2219], ["Ga", 0.5, 0.0, 0.2219], ["Ga", 0.6667, 0.3333, 0.2219], ["Ga", 0.8333, 0.6667, 0.2219], ["Ga", 0.8333, 0.1667, 0.2219], ["N", 0.1667, 0.6667, 0.2356], ["N", 0.3333, 1.0, 0.2356], ["N", 0.1667, 0.1667, 0.2356], ["N", 0.3333, 0.5, 0.2356], ["N", 0.5, 0.8333, 0.2356], ["N", 0.5, 0.3333, 0.2356], ["N", 0.6667, 0.6667, 0.2356], ["N", 0.8333, 1.0, 0.2356], ["N", 0.6667, 0.1667, 0.2356], ["N", 0.8333, 0.5, 0.2356], ["N", 0.0, 0.8333, 0.2356], ["N", 1.0, 0.3333, 0.2356], ["H", 0.3333, 1.0, 0.2573], ["H", 0.1667, 0.1667, 0.2573], ["H", 0.3333, 0.5, 0.2573], ["H", 0.5, 0.8333, 0.2573], ["H", 0.6667, 0.6667, 0.2573], ["H", 0.6667, 0.1667, 0.2573], ["H", 0.8333, 0.5, 0.2573], ["H", 0.0, 0.8333, 0.2573], ["H", 1.0, 0.3333, 0.2573], ["N", 0.7875, 0.1922, 0.7445], ["B", 0.867, 0.6446, 0.6659], ["O", 0.0192, 0.089, 0.875], ["B", 0.7175, 0.4572, 0.9151], ["O", 0.4563, 0.5066, 0.7286], ["N", 0.5562, 0.0558, 0.9635], ["B", 0.2534, 0.4771, 0.951], ["B", 0.5329, 0.3191, 0.781], ["O", 0.1796, 0.6064, 0.7616], ["O", 0.3101, 0.0745, 0.7096], ["O", 0.6605, 0.9, 0.8865], ["O", 0.2973, 0.7929, 0.8705], ["N", 0.4307, 0.562, 0.7756], ["Y", 0.9732, 0.8173, 0.9249], ["N", 0.5815, 0.4483, 0.7639], ["N", 0.2833, 0.3404, 0.6356], ["N", 0.777, 0.0853, 0.7855], ["O", 0.1863, 0.1939, 0.7952], ["O", 0.5494, 0.9773, 0.7589], ["B", 0.7285, 0.9689, 0.6558], ["B", 0.1463, 0.1004, 0.9483], ["Y", 0.8554, 0.1422, 0.8658], ["O", 0.2694, 0.1421, 0.9611], ["N", 0.815, 0.1177, 0.9609], ["B", 0.6823, 0.079, 0.7637], ["O", 0.0827, 0.4145, 0.7181], ["O", 0.3773, 0.9796, 0.9246], ["O", 0.1709, 0.8511, 0.6363], ["O", 0.6616, 0.3344, 0.7891], ["N", 0.4437, 0.3785, 0.6699], ["B", 0.3683, 0.5432, 0.8469], ["O", 0.5295, 0.8176, 0.723], ["B", 0.6637, 0.2399, 0.6851], ["B", 0.8067, 0.0181, 0.8086], ["N", 0.8714, 0.535, 0.9185], ["N", 0.0274, 0.2651, 0.6757], ["B", 0.8788, 0.1797, 0.7652], ["O", 0.6557, 0.373, 0.8921], ["O", 0.1626, 0.5355, 0.6774], ["N", 0.2241, 0.73, 0.9209], ["O", 0.8447, 0.5682, 0.7761], ["O", 0.947, 0.1314, 0.9184], ["N", 0.7102, 0.9323, 0.6865], ["B", 0.9647, 0.7665, 0.8538], ["O", 0.1872, 0.3482, 0.9625], ["O", 0.2873, 0.2563, 0.7491], ["B", 0.9439, 0.5012, 0.8956], ["B", 0.4996, 0.5189, 0.7564], ["B", 0.0919, 0.402, 0.6894], ["Y", 0.0687, 0.6183, 0.7149], ["B", 0.9233, 0.1009, 0.9473], ["N", 0.0697, 0.5908, 0.881], ["B", 0.3757, 0.5308, 0.9011], ["O", 0.0194, 0.2246, 0.7695], ["N", 0.2703, 0.5193, 0.9208], ["B", 0.2009, 0.0603, 0.6928], ["O", 0.2443, 0.4351, 0.8362], ["B", 0.7211, 0.3126, 0.8779], ["O", 0.9559, 0.0406, 0.7], ["B", 0.3021, 0.8423, 0.6407], ["B", 0.0542, 0.1612, 0.6874], ["O", 0.6544, 0.8434, 0.6387], ["Y", 0.4846, 0.8201, 0.8506], ["B", 0.0541, 0.5989, 0.8495], ["N", 0.2762, 0.6102, 0.9633], ["N", 0.0072, 0.0485, 0.9615], ["B", 0.1135, 0.9299, 0.6488], ["B", 0.4061, 0.4536, 0.65], ["N", 0.4959, 0.5859, 0.6362], ["B", 0.711, 0.4628, 0.775], ["B", 0.5627, 0.1095, 0.8431], ["O", 0.4817, 0.5132, 0.961], ["O", 0.1319, 0.0739, 0.9183], ["O", 0.4739, 0.0026, 0.8304], ["O", 0.7664, 0.8035, 0.9207], ["B", 0.0392, 0.1018, 0.9023], ["O", 0.9552, 0.6112, 0.6787], ["B", 0.3234, 0.9544, 0.7144], ["B", 0.1112, 0.4163, 0.8357], ["Y", 0.234, 0.434, 0.7502], ["N", 0.6527, 0.2836, 0.7139], ["O", 0.0427, 0.486, 0.6349], ["B", 0.5088, 0.0431, 0.9346], ["B", 0.2908, 0.2205, 0.7762], ["O", 0.8875, 0.6591, 0.9622], ["B", 0.0491, 0.1456, 0.7901], ["O", 0.8706, 0.6631, 0.73], ["O", 0.1088, 0.9322, 0.8087], ["B", 0.2424, 0.7021, 0.7826], ["N", 0.8109, 0.1055, 0.645], ["B", 0.6886, 0.0986, 0.949], ["O", 0.8642, 0.3668, 0.884], ["B", 0.8218, 0.9389, 0.7028], ["B", 0.1577, 0.5768, 0.6488], ["B", 0.5112, 0.9239, 0.7317], ["O", 0.0173, 0.8008, 0.7672], ["O", 0.0967, 0.5349, 0.831], ["O", 0.4703, 0.6319, 0.826], ["N", 0.4343, 0.9695, 0.6406], ["B", 0.7116, 0.8467, 0.9027], ["O", 0.6388, 0.4636, 0.9369], ["B", 0.451, 0.105, 0.6485], ["B", 0.3523, 0.2713, 0.6497], ["O", 0.1792, 0.8576, 0.9573], ["B", 0.419, 0.6319, 0.7985], ["O", 0.2175, 0.8292, 0.7198], ["O", 0.3526, 0.7114, 0.7992], ["O", 0.8351, 0.6346, 0.638], ["O", 0.4676, 0.4845, 0.9104], ["B", 0.9059, 0.5547, 0.9493], ["N", 0.6654, 0.2016, 0.859], ["O", 0.1858, 0.1764, 0.6913], ["O", 0.5023, 0.7104, 0.678], ["N", 0.9449, 0.0256, 0.8051], ["O", 0.8027, 0.7021, 0.6836], ["O", 0.9103, 0.8346, 0.8377], ["O", 0.0321, 0.9712, 0.6362], ["B", 0.2642, 0.8596, 0.9354], ["O", 0.4591, 0.9842, 0.7139], ["O", 0.95, 0.4779, 0.9628], ["O", 0.8021, 0.8347, 0.7226], ["N", 0.2794, 0.7041, 0.6388], ["N", 0.4047, 0.5965, 0.8741], ["B", 0.8764, 0.2071, 0.669], ["O", 0.6417, 0.1011, 0.9206], ["O", 0.2082, 0.8007, 0.7913], ["O", 0.4051, 0.2171, 0.7879], ["B", 0.8257, 0.7334, 0.7115], ["B", 0.5761, 0.8171, 0.6958], ["O", 0.1299, 0.94, 0.6781], ["O", 0.9929, 0.6728, 0.8395], ["B", 0.112, 0.8407, 0.7899], ["B", 0.7601, 0.2472, 0.7183], ["O", 0.9977, 0.2908, 0.8372], ["B", 0.2579, 0.6343, 0.9338], ["Y", 0.4694, 0.3233, 0.7136], ["O", 0.5698, 0.1988, 0.6634], ["B", 0.2035, 0.7101, 0.8894], ["B", 0.5516, 0.7095, 0.651], ["O", 0.7309, 0.974, 0.8328], ["N", 0.3536, 0.1487, 0.6398], ["B", 0.9069, 0.6824, 0.7586], ["B", 0.9873, 0.931, 0.8175], ["O", 0.9814, 0.7903, 0.8819], ["B", 0.524, 0.4847, 0.936], ["N", 0.7961, 0.24, 0.6877]]}, "structure_after_r2scan": {"lattice_angstrom": [[9.567, 5.524, 0.0], [-9.567, 5.524, 0.0], [0.0, 0.0, 46.821]], "sites_fractional": [["Ga", 0.0035, 0.4955, 0.597], ["Ga", 0.1621, 0.8304, 0.5954], ["Ga", 0.0033, 0.9953, 0.5978], ["Ga", 0.1826, 0.3327, 0.6017], ["Ga", 0.3288, 0.6703, 0.6001], ["Ga", 0.3298, 0.1607, 0.5999], ["Ga", 0.4978, 0.5131, 0.5996], ["Ga", 0.6668, 0.8328, 0.5972], ["Ga", 0.494, 0.9947, 0.6009], ["Ga", 0.6641, 0.3321, 0.5939], ["Ga", 0.8345, 0.6627, 0.6013], ["Ga", 0.8359, 0.1597, 0.6039], ["N", 0.1629, 0.6656, 0.5831], ["N", 0.3325, 0.998, 0.584], ["N", 0.1673, 0.1625, 0.5848], ["N", 0.3305, 0.5073, 0.5845], ["N", 0.4994, 0.8335, 0.5857], ["N", 0.4992, 0.3388, 0.5867], ["N", 0.6732, 0.6693, 0.5855], ["N", 0.8354, 0.9982, 0.5862], ["N", 0.6663, 0.1632, 0.5879], ["N", 0.8338, 0.4961, 0.5856], ["N", 0.9944, 0.8253, 0.5843], ["N", 0.0024, 0.3228, 0.5875], ["Ga", 0.167, 0.6666, 0.5427], ["Ga", 0.3336, 0.0004, 0.5434], ["Ga", 0.167, 0.1669, 0.5439], ["Ga", 0.3319, 0.5009, 0.5439], ["Ga", 0.4986, 0.8327, 0.5441], ["Ga", 0.4981, 0.3342, 0.544], ["Ga", 0.668, 0.6669, 0.544], ["Ga", 0.8342, 0.0005, 0.5443], ["Ga", 0.6669, 0.1643, 0.5445], ["Ga", 0.8349, 0.5014, 0.5435], ["Ga", 0.9987, 0.832, 0.5433], ["Ga", 0.0009, 0.3301, 0.5453], ["N", 0.0, 0.5, 0.5301], ["N", 0.1667, 0.8333, 0.5301], ["N", 0.0, 0.0, 0.5301], ["N", 0.1667, 0.3333, 0.5301], ["N", 0.3333, 0.6667, 0.5301], ["N", 0.3333, 0.1667, 0.5301], ["N", 0.5, 0.5, 0.5301], ["N", 0.6667, 0.8333, 0.5301], ["N", 0.5, 0.0, 0.5301], ["N", 0.6667, 0.3333, 0.5301], ["N", 0.8333, 0.6667, 0.5301], ["N", 0.8333, 0.1667, 0.5301], ["Ga", 0.0, 0.5, 0.4883], ["Ga", 0.1667, 0.8333, 0.4883], ["Ga", 0.0, 0.0, 0.4883], ["Ga", 0.1667, 0.3333, 0.4883], ["Ga", 0.3333, 0.6667, 0.4883], ["Ga", 0.3333, 0.1667, 0.4883], ["Ga", 0.5, 0.5, 0.4883], ["Ga", 0.6667, 0.8333, 0.4883], ["Ga", 0.5, 0.0, 0.4883], ["Ga", 0.6667, 0.3333, 0.4883], ["Ga", 0.8333, 0.6667, 0.4883], ["Ga", 0.8333, 0.1667, 0.4883], ["N", 0.1667, 0.6667, 0.4746], ["N", 0.3333, 1.0, 0.4746], ["N", 0.1667, 0.1667, 0.4746], ["N", 0.3333, 0.5, 0.4746], ["N", 0.5, 0.8333, 0.4746], ["N", 0.5, 0.3333, 0.4746], ["N", 0.6667, 0.6667, 0.4746], ["N", 0.8333, 1.0, 0.4746], ["N", 0.6667, 0.1667, 0.4746], ["N", 0.8333, 0.5, 0.4746], ["N", 0.0, 0.8333, 0.4746], ["N", 1.0, 0.3333, 0.4746], ["Ga", 0.1667, 0.6667, 0.4328], ["Ga", 0.3333, 1.0, 0.4328], ["Ga", 0.1667, 0.1667, 0.4328], ["Ga", 0.3333, 0.5, 0.4328], ["Ga", 0.5, 0.8333, 0.4328], ["Ga", 0.5, 0.3333, 0.4328], ["Ga", 0.6667, 0.6667, 0.4328], ["Ga", 0.8333, 1.0, 0.4328], ["Ga", 0.6667, 0.1667, 0.4328], ["Ga", 0.8333, 0.5, 0.4328], ["Ga", 0.0, 0.8333, 0.4328], ["Ga", 1.0, 0.3333, 0.4328], ["N", 0.0, 0.5, 0.4192], ["N", 0.1667, 0.8333, 0.4192], ["N", 0.0, 0.0, 0.4192], ["N", 0.1667, 0.3333, 0.4192], ["N", 0.3333, 0.6667, 0.4192], ["N", 0.3333, 0.1667, 0.4192], ["N", 0.5, 0.5, 0.4192], ["N", 0.6667, 0.8333, 0.4192], ["N", 0.5, 0.0, 0.4192], ["N", 0.6667, 0.3333, 0.4192], ["N", 0.8333, 0.6667, 0.4192], ["N", 0.8333, 0.1667, 0.4192], ["Ga", 0.0, 0.5, 0.3774], ["Ga", 0.1667, 0.8333, 0.3774], ["Ga", 0.0, 0.0, 0.3774], ["Ga", 0.1667, 0.3333, 0.3774], ["Ga", 0.3333, 0.6667, 0.3774], ["Ga", 0.3333, 0.1667, 0.3774], ["Ga", 0.5, 0.5, 0.3774], ["Ga", 0.6667, 0.8333, 0.3774], ["Ga", 0.5, 0.0, 0.3774], ["Ga", 0.6667, 0.3333, 0.3774], ["Ga", 0.8333, 0.6667, 0.3774], ["Ga", 0.8333, 0.1667, 0.3774], ["N", 0.1667, 0.6667, 0.3637], ["N", 0.3333, 1.0, 0.3637], ["N", 0.1667, 0.1667, 0.3637], ["N", 0.3333, 0.5, 0.3637], ["N", 0.5, 0.8333, 0.3637], ["N", 0.5, 0.3333, 0.3637], ["N", 0.6667, 0.6667, 0.3637], ["N", 0.8333, 1.0, 0.3637], ["N", 0.6667, 0.1667, 0.3637], ["N", 0.8333, 0.5, 0.3637], ["N", 0.0, 0.8333, 0.3637], ["N", 1.0, 0.3333, 0.3637], ["H", 0.3333, 1.0, 0.3419], ["H", 0.1667, 0.1667, 0.3419], ["H", 0.3333, 0.5, 0.3419], ["H", 0.5, 0.8333, 0.3419], ["H", 0.6667, 0.6667, 0.3419], ["H", 0.6667, 0.1667, 0.3419], ["H", 0.8333, 0.5, 0.3419], ["H", 0.0, 0.8333, 0.3419], ["H", 1.0, 0.3333, 0.3419], ["Ga", 0.0015, 0.4999, 0.9996], ["Ga", 0.1711, 0.8378, 0.9981], ["Ga", 0.0008, 0.0086, 0.0005], ["Ga", 0.1716, 0.3364, 0.0003], ["Ga", 0.3251, 0.6618, 0.9993], ["Ga", 0.3224, 0.1622, 0.9982], ["Ga", 0.4991, 0.5019, 0.9986], ["Ga", 0.6662, 0.8343, 0.0063], ["Ga", 0.5048, 0.0097, 0.9999], ["Ga", 0.6662, 0.331, 0.0055], ["Ga", 0.8431, 0.6692, 0.9993], ["Ga", 0.8346, 0.165, 0.9998], ["N", 0.162, 0.6701, 0.014], ["N", 0.3353, 0.0032, 0.0132], ["N", 0.1674, 0.1708, 0.0154], ["N", 0.3383, 0.5037, 0.0148], ["N", 0.497, 0.8341, 0.0124], ["N", 0.4964, 0.3309, 0.0116], ["N", 0.6723, 0.6677, 0.0122], ["N", 0.8319, 0.9989, 0.0156], ["N", 0.6737, 0.1702, 0.0159], ["N", 0.8318, 0.5003, 0.0145], ["N", 0.0047, 0.84, 0.0124], ["N", 0.0014, 0.3336, 0.0131], ["Ga", 0.1657, 0.6676, 0.0552], ["Ga", 0.3328, 0.0003, 0.0548], ["Ga", 0.1671, 0.1679, 0.0558], ["Ga", 0.3333, 0.5001, 0.0554], ["Ga", 0.4974, 0.833, 0.0554], ["Ga", 0.4973, 0.3323, 0.055], ["Ga", 0.6675, 0.6651, 0.0554], ["Ga", 0.835, 0.0014, 0.0566], ["Ga", 0.6681, 0.1663, 0.0566], ["Ga", 0.8345, 0.5009, 0.056], ["Ga", 0.0018, 0.835, 0.0546], ["Ga", 0.0007, 0.3336, 0.0548], ["N", 0.0, 0.5, 0.0691], ["N", 0.1667, 0.8333, 0.0691], ["N", 0.0, 0.0, 0.0691], ["N", 0.1667, 0.3333, 0.0691], ["N", 0.3333, 0.6667, 0.0691], ["N", 0.3333, 0.1667, 0.0691], ["N", 0.5, 0.5, 0.0691], ["N", 0.6667, 0.8333, 0.0691], ["N", 0.5, 0.0, 0.0691], ["N", 0.6667, 0.3333, 0.0691], ["N", 0.8333, 0.6667, 0.0691], ["N", 0.8333, 0.1667, 0.0691], ["Ga", 0.0, 0.5, 0.1109], ["Ga", 0.1667, 0.8333, 0.1109], ["Ga", 0.0, 0.0, 0.1109], ["Ga", 0.1667, 0.3333, 0.1109], ["Ga", 0.3333, 0.6667, 0.1109], ["Ga", 0.3333, 0.1667, 0.1109], ["Ga", 0.5, 0.5, 0.1109], ["Ga", 0.6667, 0.8333, 0.1109], ["Ga", 0.5, 0.0, 0.1109], ["Ga", 0.6667, 0.3333, 0.1109], ["Ga", 0.8333, 0.6667, 0.1109], ["Ga", 0.8333, 0.1667, 0.1109], ["N", 0.1667, 0.6667, 0.1246], ["N", 0.3333, 1.0, 0.1246], ["N", 0.1667, 0.1667, 0.1246], ["N", 0.3333, 0.5, 0.1246], ["N", 0.5, 0.8333, 0.1246], ["N", 0.5, 0.3333, 0.1246], ["N", 0.6667, 0.6667, 0.1246], ["N", 0.8333, 1.0, 0.1246], ["N", 0.6667, 0.1667, 0.1246], ["N", 0.8333, 0.5, 0.1246], ["N", 0.0, 0.8333, 0.1246], ["N", 1.0, 0.3333, 0.1246], ["Ga", 0.1667, 0.6667, 0.1664], ["Ga", 0.3333, 1.0, 0.1664], ["Ga", 0.1667, 0.1667, 0.1664], ["Ga", 0.3333, 0.5, 0.1664], ["Ga", 0.5, 0.8333, 0.1664], ["Ga", 0.5, 0.3333, 0.1664], ["Ga", 0.6667, 0.6667, 0.1664], ["Ga", 0.8333, 1.0, 0.1664], ["Ga", 0.6667, 0.1667, 0.1664], ["Ga", 0.8333, 0.5, 0.1664], ["Ga", 0.0, 0.8333, 0.1664], ["Ga", 1.0, 0.3333, 0.1664], ["N", 0.0, 0.5, 0.1801], ["N", 0.1667, 0.8333, 0.1801], ["N", 0.0, 0.0, 0.1801], ["N", 0.1667, 0.3333, 0.1801], ["N", 0.3333, 0.6667, 0.1801], ["N", 0.3333, 0.1667, 0.1801], ["N", 0.5, 0.5, 0.1801], ["N", 0.6667, 0.8333, 0.1801], ["N", 0.5, 0.0, 0.1801], ["N", 0.6667, 0.3333, 0.1801], ["N", 0.8333, 0.6667, 0.1801], ["N", 0.8333, 0.1667, 0.1801], ["Ga", 0.0, 0.5, 0.2219], ["Ga", 0.1667, 0.8333, 0.2219], ["Ga", 0.0, 0.0, 0.2219], ["Ga", 0.1667, 0.3333, 0.2219], ["Ga", 0.3333, 0.6667, 0.2219], ["Ga", 0.3333, 0.1667, 0.2219], ["Ga", 0.5, 0.5, 0.2219], ["Ga", 0.6667, 0.8333, 0.2219], ["Ga", 0.5, 0.0, 0.2219], ["Ga", 0.6667, 0.3333, 0.2219], ["Ga", 0.8333, 0.6667, 0.2219], ["Ga", 0.8333, 0.1667, 0.2219], ["N", 0.1667, 0.6667, 0.2356], ["N", 0.3333, 1.0, 0.2356], ["N", 0.1667, 0.1667, 0.2356], ["N", 0.3333, 0.5, 0.2356], ["N", 0.5, 0.8333, 0.2356], ["N", 0.5, 0.3333, 0.2356], ["N", 0.6667, 0.6667, 0.2356], ["N", 0.8333, 1.0, 0.2356], ["N", 0.6667, 0.1667, 0.2356], ["N", 0.8333, 0.5, 0.2356], ["N", 0.0, 0.8333, 0.2356], ["N", 1.0, 0.3333, 0.2356], ["H", 0.3333, 1.0, 0.2573], ["H", 0.1667, 0.1667, 0.2573], ["H", 0.3333, 0.5, 0.2573], ["H", 0.5, 0.8333, 0.2573], ["H", 0.6667, 0.6667, 0.2573], ["H", 0.6667, 0.1667, 0.2573], ["H", 0.8333, 0.5, 0.2573], ["H", 0.0, 0.8333, 0.2573], ["H", 1.0, 0.3333, 0.2573], ["N", 0.7991, 0.2133, 0.7441], ["B", 0.8621, 0.6512, 0.6681], ["O", 0.0156, 0.0805, 0.8752], ["B", 0.7227, 0.4587, 0.914], ["O", 0.4657, 0.5133, 0.73], ["N", 0.5613, 0.0781, 0.9635], ["B", 0.2566, 0.4783, 0.95], ["B", 0.5324, 0.3347, 0.7876], ["O", 0.1975, 0.6188, 0.7575], ["O", 0.3125, 0.0833, 0.7073], ["O", 0.6729, 0.9131, 0.8858], ["O", 0.3067, 0.8019, 0.8697], ["N", 0.4236, 0.5672, 0.7756], ["Y", 0.9706, 0.8041, 0.9192], ["N", 0.5787, 0.4558, 0.7685], ["N", 0.2847, 0.3438, 0.635], ["N", 0.7925, 0.1287, 0.788], ["O", 0.1812, 0.1889, 0.7953], ["O", 0.5923, 0.9703, 0.7588], ["B", 0.7131, 0.9757, 0.6552], ["B", 0.142, 0.0932, 0.9483], ["Y", 0.862, 0.1473, 0.8645], ["O", 0.2662, 0.1346, 0.9607], ["N", 0.8139, 0.1188, 0.9605], ["B", 0.7031, 0.0982, 0.7638], ["O", 0.0861, 0.4197, 0.7166], ["O", 0.3822, 0.9796, 0.9242], ["O", 0.1698, 0.8555, 0.6372], ["O", 0.6619, 0.3649, 0.7991], ["N", 0.4362, 0.3783, 0.6713], ["B", 0.381, 0.5575, 0.8477], ["O", 0.4901, 0.8198, 0.7195], ["B", 0.6662, 0.251, 0.6849], ["B", 0.8125, 0.0361, 0.8071], ["N", 0.8774, 0.539, 0.9173], ["N", 0.023, 0.2665, 0.6743], ["B", 0.8916, 0.2127, 0.7662], ["O", 0.6629, 0.3768, 0.8907], ["O", 0.1652, 0.5365, 0.6755], ["N", 0.2267, 0.7315, 0.9198], ["O", 0.8403, 0.5868, 0.7779], ["O", 0.9511, 0.1355, 0.9184], ["N", 0.6867, 0.9435, 0.6858], ["B", 0.9671, 0.7676, 0.848], ["O", 0.1969, 0.3495, 0.9617], ["O", 0.2962, 0.2591, 0.7507], ["B", 0.9518, 0.5077, 0.8941], ["B", 0.5009, 0.5254, 0.7585], ["B", 0.0901, 0.4034, 0.688], ["Y", 0.0988, 0.6391, 0.7136], ["B", 0.9237, 0.103, 0.9471], ["N", 0.0755, 0.6024, 0.8792], ["B", 0.3859, 0.5387, 0.9008], ["O", 0.0306, 0.2447, 0.7692], ["N", 0.2767, 0.5224, 0.9201], ["B", 0.1945, 0.0646, 0.693], ["O", 0.2581, 0.4434, 0.8383], ["B", 0.7299, 0.3175, 0.8766], ["O", 0.9355, 0.0321, 0.6948], ["B", 0.3011, 0.846, 0.6413], ["B", 0.0416, 0.1585, 0.6865], ["O", 0.6475, 0.8469, 0.6384], ["Y", 0.4965, 0.8352, 0.8503], ["B", 0.0646, 0.6058, 0.8474], ["N", 0.2691, 0.6066, 0.9627], ["N", 0.0071, 0.0532, 0.9618], ["B", 0.1093, 0.9326, 0.6495], ["B", 0.4066, 0.4559, 0.6507], ["N", 0.4999, 0.5873, 0.6365], ["B", 0.7074, 0.4822, 0.7815], ["B", 0.5708, 0.1192, 0.8415], ["O", 0.4937, 0.5223, 0.9605], ["O", 0.1249, 0.0619, 0.9184], ["O", 0.4825, 0.0132, 0.8284], ["O", 0.7691, 0.8027, 0.919], ["B", 0.0363, 0.0965, 0.9024], ["O", 0.9482, 0.6236, 0.6835], ["B", 0.3395, 0.972, 0.712], ["B", 0.1235, 0.4191, 0.836], ["Y", 0.2411, 0.4385, 0.7478], ["N", 0.6583, 0.2975, 0.7133], ["O", 0.0362, 0.4931, 0.6347], ["B", 0.5123, 0.0532, 0.9344], ["B", 0.2937, 0.2233, 0.7781], ["O", 0.8916, 0.6628, 0.9609], ["B", 0.0489, 0.1525, 0.7881], ["O", 0.7954, 0.6456, 0.7316], ["O", 0.0595, 0.9009, 0.7891], ["B", 0.2535, 0.7144, 0.7787], ["N", 0.8032, 0.1108, 0.6441], ["B", 0.6916, 0.1096, 0.9486], ["O", 0.8738, 0.3742, 0.8823], ["B", 0.7997, 0.9441, 0.7005], ["B", 0.1553, 0.5807, 0.648], ["B", 0.5139, 0.935, 0.7347], ["O", 0.0252, 0.7496, 0.7506], ["O", 0.1039, 0.5336, 0.8303], ["O", 0.4739, 0.6474, 0.8255], ["N", 0.434, 0.9733, 0.6404], ["B", 0.7167, 0.8508, 0.9015], ["O", 0.6435, 0.4622, 0.9362], ["B", 0.4503, 0.1088, 0.6488], ["B", 0.3492, 0.2734, 0.6504], ["O", 0.1908, 0.8556, 0.9583], ["B", 0.4169, 0.6407, 0.7984], ["O", 0.2579, 0.8419, 0.7042], ["O", 0.352, 0.7218, 0.7981], ["O", 0.8444, 0.6379, 0.6391], ["O", 0.4727, 0.4854, 0.9101], ["B", 0.9075, 0.556, 0.9485], ["N", 0.6755, 0.206, 0.8579], ["O", 0.1715, 0.1752, 0.6936], ["O", 0.4951, 0.71, 0.6774], ["N", 0.9366, 0.0256, 0.7996], ["O", 0.7853, 0.7048, 0.6826], ["O", 0.9195, 0.8373, 0.8308], ["O", 0.0322, 0.9752, 0.6355], ["B", 0.2708, 0.8594, 0.9356], ["O", 0.461, 0.0179, 0.7271], ["O", 0.9452, 0.4742, 0.9622], ["O", 0.7728, 0.8397, 0.7204], ["N", 0.2767, 0.708, 0.6375], ["N", 0.4237, 0.6118, 0.8746], ["B", 0.8729, 0.2137, 0.668], ["O", 0.6443, 0.1079, 0.9203], ["O", 0.2175, 0.8171, 0.783], ["O", 0.4061, 0.2248, 0.7921], ["B", 0.7868, 0.7303, 0.7109], ["B", 0.5537, 0.8231, 0.6946], ["O", 0.1192, 0.9447, 0.6785], ["O", 0.0133, 0.6846, 0.8352], ["B", 0.1021, 0.8211, 0.7757], ["B", 0.7675, 0.2635, 0.7176], ["O", 0.0127, 0.2908, 0.8366], ["B", 0.2569, 0.6334, 0.9328], ["Y", 0.4732, 0.3282, 0.7155], ["O", 0.5691, 0.2017, 0.6635], ["B", 0.2107, 0.718, 0.8881], ["B", 0.5496, 0.7115, 0.6512], ["O", 0.7366, 0.9831, 0.8311], ["N", 0.3524, 0.1521, 0.6399], ["B", 0.8815, 0.6637, 0.7533], ["B", 0.9717, 0.9186, 0.8074], ["O", 0.9608, 0.7802, 0.8764], ["B", 0.5313, 0.4877, 0.9354], ["N", 0.8003, 0.2546, 0.6867]]}, "definitions": "The barrier for holes is the channel's valence edge less the insulator's, and that for electrons is the insulator's conduction edge less the channel's. By our own rule, the glass's valence edge passes over one filled level for every 20 anions, which in oxides usually puts it 0.2 to 0.7 eV under the highest, and with nitrogen can put it further. Its conduction edge passes over up to as many empty levels that are spread over fewer than ten atoms.", "run_times": ["r²SCAN and HSE06 on the channel's crystal (4 atoms): 11 s on 16 vCPUs (Intel Xeon).", "melt, quench and vibrations of the glass with PET-MAD, 6 runs (136 atoms): 2,813 to 3,064 s each on 4 vCPUs (AMD EPYC).", "r²SCAN relaxation of the glass in the DFT code, 6 runs (136 atoms): 104 to 662 s each on 16 vCPUs (AMD EPYC, Intel Xeon).", "levels of the glass in the DFT code, once with HSE06 and twice with dielectric-dependent PBE0, 6 runs (136 atoms): 250 to 452 s each on 16 vCPUs (AMD EPYC, Intel Xeon).", "melt and quench of the insulator on the channel with PET-MAD, 10 runs (314 atoms): 1,206 to 2,616 s each on 16 vCPUs (AMD EPYC, Intel Xeon).", "r²SCAN relaxation of the stack in the DFT code, 10 runs (404 atoms): 323 to 1,519 s each on 16 vCPUs (AMD EPYC, Intel Xeon)."]}